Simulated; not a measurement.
{"formula": "TiNbSbO6", "space_group": "P-1", "property": "surface energy and band edges", "of": {"face": "(0 1 -1)", "termination": "O (out of NbO), with O at 0.96 Å, O at 1.16 Å, Nb (out of NbO) at 1.51 Å and Sb at 1.93 Å beneath it as cut"}, "method": {"name": "r²SCAN on a slab, with HSE06 for the band edges that are marked so", "program": "dft", "known_error": "In our tests on ten faces, ionisation energies were on average 0.4 eV off in HSE06 and 0.8 in r²SCAN, and up to 1.1 and 1.7 too low (MgO), and seven faces' affinities 0.3 and 0.4 eV off on average, and up to 0.9 and 1.2; the surface energy is untested."}, "notes": ["The cut isn't flat, but goes round some atoms.", "The cut breaks 8.4 Ti–O (2.02 to 2.21 Å) and 4.2 Sb–O (2.02 Å) bonds per nm², for the two new faces together.", "The slab is bare and stoichiometric. A learned potential (PET-OMat) chose its cut and starting positions, from which r²SCAN relaxed it, with its middle held. A reconstruction may have been missed.", "The values leave out spin–orbit coupling.", "The remaining notes are on the crystal's structure and ground state.", "The gap in r²SCAN is typically 20 to 30% too narrow, by our tests."], "values": {"surface_energy_J_per_m2": 0.77, "ionisation_energy_eV": 7.61, "electron_affinity_eV": 5.02, "ionisation_energy_hse06_eV": 8.07, "electron_affinity_hse06_eV": 4.63, "gap_at_face_eV": 2.59, "tensile_surface_stress_averaged_over_directions_N_per_m": 0.0, "outer_atoms_move_out_from_slab_middle_A": {"O": 0.02}}, "structure": {"cell": {"a": 4.847, "b": 5.523, "c": 8.641, "alpha": 91.48, "beta": 106.28, "gamma": 90.81}, "sites": [["Ti", "2i", 0.0691, 0.3227, 0.152], ["Nb", "2i", 0.4107, 0.1816, 0.848], ["Sb", "2i", 0.3011, 0.7439, 0.5014], ["O", "2i", 0.0952, 0.9237, 0.7768], ["O", "2i", 0.1754, 0.4317, 0.7751], ["O", "2i", 0.2211, 0.6531, 0.0603], ["O", "2i", 0.3397, 0.1536, 0.0622], ["O", "2i", 0.3501, 0.4164, 0.3616], ["O", "2i", 0.4852, 0.0853, 0.6358]], "relaxed_in": "r²SCAN", "starting_structure": "a calculated one from the Materials Project", "slab": {"atoms": 90, "thickness_A": 23.3, "surface_cell": {"a": 4.85, "b": 10.1, "gamma": 103.4}}}, "ground_state": {"method": "r²SCAN", "program": "dft", "energy_above_hull_meV_per_atom": 7, "magnetic_order": "none"}, "run_times": {"this_property": ["The learned potential PET-OMat, first guess at the structure, which DFT may not use (18 atoms): 14 s on 4 vCPUs (Intel Xeon).", "The learned potential PET-OMat, screening and relaxations of candidate slabs, 4 runs: from 67 s (at most 128 atoms, 1 face) to 12 min (at most 128 atoms, 15 faces) on 16 vCPUs, summing to 20 min.", "r²SCAN relaxation in a fixed cell, 6 runs (cell with vacuum): from 15 s (36 atoms, 12 k-points, 7 steps) to 46 s (90 atoms, 8 k-points, 6 steps) on 16 vCPUs, summing to 2.8 min.", "r²SCAN single point, 7 runs (cell with vacuum): from 11 s (36 atoms, 15 k-points) to 40 s (90 atoms, 10 k-points) on 16 vCPUs (AMD EPYC), summing to 2.8 min.", "r²SCAN single point, 5 runs: from 13 s (18 atoms, 60 k-points) to 20 s (36 atoms, 6 k-points, cell with vacuum) on 4 vCPUs (AMD EPYC), summing to 82 s.", "r²SCAN single point with band energies, 3 runs (cell with vacuum): from 46 s (90 atoms, 10 k-points, bands at 22 k-points) to 74 s (54 atoms, 15 k-points, bands at 29 k-points) on 16 vCPUs, summing to 2.8 min.", "r²SCAN single point with band energies, 2 runs (18 atoms, bands at 1 k-point): 8 s (36 k-points) and 12 s (48 k-points) on 4 vCPUs (AMD EPYC).", "HSE06 single point with band energies, 2 runs (18 atoms, 48 k-points): 26 s (bands at 3 k-points) and 98 s (bands at 1 k-point) on 16 vCPUs.", "HSE06 single point, 3 runs (cell with vacuum): from 32 s (36 atoms, 9 k-points) to 77 s (54 atoms, 6 k-points) on 16 vCPUs, summing to 2.5 min.", "Together these used 8.9 vCPU-hours.", "These runs were for 3 cuts of its faces together."]}}